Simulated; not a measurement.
{"formula": "BaCaMgSbP", "space_group": "Cmc2_1", "property": "Seebeck coefficient against doping and temperature", "of": {"carriers": "electrons"}, "method": {"name": "Boltzmann equation at a constant relaxation time, on r²SCAN's bands with spin–orbit coupling and without rVV10", "program": "The DFT code and BoltzTraP2 26.3.1", "known_error": "In our tests on 18 doped crystals with gaps under 1 eV in r²SCAN, it missed 76 measured coefficients by 24 μV/K in the median, and nine in ten by under 100. Our checks add no k-points between the lines that a note describes, so a value can occasionally be off by several times what they show, above all where many bands cross near an edge, as in a supercell."}, "notes": ["Each mass is that of one parabolic band with as many electrons and the same conductivity or Seebeck coefficient. Those are of the electrons alone, and count the undoped crystal's own among them.", "While one sign of carrier conducts, the coefficient depends on how the relaxation time changes with energy, and not on its length. The second set of values has scattering in proportion to the density of states, which in doped crystals missed measurements by more, nearly always falling short, and sometimes had the wrong sign.", "The highest power factor is sought among the dopings of 10¹⁷ to 10²¹ per cm³ that give the coefficient the carriers' own sign, and leave the Fermi level within 0.5 eV of the gap.", "Doping only moves the Fermi level in the static crystal's bands, which is crude at 10²¹ per cm³. Phonon drag and polarons are left out, and whether the crystal can be so doped or so heated isn't calculated.", "The remaining notes are on the crystal's structure and ground state.", "Without spin–orbit coupling, a narrow gap in r²SCAN+rVV10 of a compound of Sb, Te, Hg or Tl can be too wide as well as too narrow."], "caution": "Some of these results are doubtful; see the notes after them.", "values": {"net_doping_per_cm3": [1e+18, 1e+19, 1e+20, 1e+21], "seebeck_coefficient_microvolt_per_K": {"300 K": [-404, -214, -71, -19], "600 K": [-498, -302, -130, -40], "900 K": [-528, -359, -177, -63]}, "seebeck_coefficient_with_scattering_by_density_of_states_microvolt_per_K": {"300 K": [-355, -168, -36, -16], "600 K": [-440, -246, -75, -8], "900 K": [-480, -294, -111, -3]}, "seebeck_coefficient_by_axis_microvolt_per_K": {"a": {"300 K": [-404, -214, -71, -20], "600 K": [-499, -304, -132, -40], "900 K": [-535, -362, -181, -60]}, "b": {"300 K": [-404, -213, -68, -8], "600 K": [-489, -293, -112, -17], "900 K": [-507, -334, -143, -51]}, "c": {"300 K": [-405, -215, -72, -20], "600 K": [-499, -304, -131, -46], "900 K": [-507, -363, -181, -81]}}, "conductivity_over_relaxation_time_1e18_per_ohm_m_s": {"300 K": [0.076, 0.74, 6.6, 33], "600 K": [0.068, 0.67, 6.1, 32], "900 K": [0.063, 0.59, 5.4, 31]}, "conductivity_over_relaxation_time_by_axis_1e18_per_ohm_m_s": {"a": {"300 K": [0.17, 1.6, 14, 80], "600 K": [0.15, 1.5, 13, 78], "900 K": [0.14, 1.3, 12, 73]}, "b": {"300 K": [0.026, 0.25, 2.2, 2.2], "600 K": [0.023, 0.22, 1.9, 3.0], "900 K": [0.019, 0.18, 1.5, 3.8]}, "c": {"300 K": [0.035, 0.34, 3.0, 17], "600 K": [0.031, 0.31, 2.8, 16], "900 K": [0.03, 0.28, 2.5, 16]}}, "undoped_seebeck_coefficient_microvolt_per_K": {"600 K": -252, "900 K": -182}, "undoped_seebeck_coefficient_with_scattering_by_density_of_states_microvolt_per_K": {"600 K": -622, "900 K": -434}, "undoped_seebeck_coefficient_by_axis_microvolt_per_K": {"a": {"600 K": -342, "900 K": -248}, "b": {"600 K": -362, "900 K": -217}, "c": {"600 K": 100, "900 K": 56}}, "undoped_conductivity_over_relaxation_time_1e18_per_ohm_m_s": {"600 K": 0.00042, "900 K": 0.017}, "undoped_conductivity_over_relaxation_time_by_axis_1e18_per_ohm_m_s": {"a": {"600 K": 0.00087, "900 K": 0.036}, "b": {"600 K": 0.00013, "900 K": 0.005}, "c": {"600 K": 0.00026, "900 K": 0.011}}, "undoped_carriers_of_each_sign_per_cm3": {"600 K": 4000000000000000.0, "900 K": 1.9e+17}, "fermi_level_above_the_conduction_band_bottom_eV": {"300 K": [-0.06, 0.01, 0.14, 0.47], "600 K": [-0.17, -0.05, 0.12, 0.46], "900 K": [-0.31, -0.13, 0.08, 0.44]}, "conductivity_mass_in_electron_masses": {"300 K": [0.37, 0.38, 0.43, 0.85], "600 K": [0.41, 0.42, 0.47, 0.87], "900 K": [0.47, 0.48, 0.52, 0.91]}, "seebeck_mass_in_electron_masses": {"300 K": [0.5, 0.5, 0.52, 0.65], "600 K": [0.52, 0.52, 0.54, 0.67], "900 K": [0.54, 0.55, 0.56, 0.72]}, "highest_power_factor_over_relaxation_time_1e10_W_per_m_K2_s": {"300 K": 3.9, "600 K": 10, "900 K": 17}, "doping_at_that_power_factor_per_cm3": {"300 K": 3e+19, "600 K": 8e+19, "900 K": 2e+20}, "seebeck_coefficient_at_that_power_factor_microvolt_per_K": {"300 K": -137, "600 K": -144, "900 K": -149}, "gap_of_these_bands_eV": 0.97}, "structure": {"cell": {"a": 4.514, "b": 17.364, "c": 7.668}, "sites": [["Ba", "4a", 0, 0.2166, 0], ["Ca", "4a", 0, 0.0333, 0.3654], ["Mg", "4a", 0, 0.4073, 0.1951], ["Sb", "4a", 0, 0.4344, 0.5741], ["P", "4a", 0, 0.1574, 0.6087]], "relaxed_in": "r²SCAN+rVV10", "starting_structure": "a calculated one from the Open Quantum Materials Database"}, "ground_state": {"method": "r²SCAN+rVV10", "program": "dft", "energy_above_hull_meV_per_atom": 21, "magnetic_order": "none"}, "notes_on_the_results": {"notes": ["The undoped crystal's own electrons and holes change the coefficient by 10 μV/K or more up to 10¹⁸ per cm³ at 900 K, and the second set's often at heavier doping and lower temperature too. Those values hang on the gap, and on giving electrons and holes the same relaxation time. r²SCAN usually makes a gap too narrow. HSE06 gives these bands a gap of 1.19 eV.", "The bands have a gap of 0.97 eV, against a gap of 1.05 eV without spin–orbit coupling.", "Within 0.3 eV of their bottom, the conduction bands have minima at the zone-boundary point k = (0, 1, 0) (one valley). Here k is in the reciprocal axes of the conventional cell. Valleys with a barrier of under 15 meV between them count as one. Where two bands cross, the interpolation can make the crossing look like a valley.", "The sums count the calculated bands' states within 1.2 eV of the band edges, with BoltzTraP2's limit on the Fermi function's argument (fd._FD_XMAX) set to 60. For the second set, our script finds the mean squared velocity at each energy in bins of 0.005 meV, on up to eight randomly shifted k-meshes.", "BoltzTraP2 interpolated the bands from 347 k-points that symmetry leaves distinct, and misses further points near the edges by about 2 meV. The crystal's lattice planes lie up to 8.7 Å apart, so each k-point near a band edge was put on a line of 16 across the zone, at right angles to those planes. As a check, the sums were repeated with lines of half as many, and with a Fourier series that is smoother from one line to the next, each time with other random shifts. That changes the given tables of Seebeck coefficients and conductivities by 3% or less, with a coefficient's size taken as at least 86 μV/K and at most 500.", "The undoped values hang on the gap, and the coefficient above all on the assumption that electrons and holes have the same relaxation time. At 600 K they hold only for a perfect crystal, since a real one's defects can outnumber so few carriers. At 300 K so few carriers cross the gap that they aren't given.", "The values without an axis are for grains of all orientations side by side. It can conduct under 5% as well along b as it does at best, so the coefficient there is of little use, and a few carriers of the other sign can set it."]}, "run_times": {"this_property": ["r²SCAN single point, 2 runs (10 atoms): 9 s (36 k-points) and 18 s (160 k-points) on 4 vCPUs (AMD EPYC).", "r²SCAN single point with band energies, 2 runs (10 atoms, 36 k-points): 15 s (bands at 17 k-points) and 26 s (bands at 62 k-points) on 4 vCPUs (AMD EPYC).", "r²SCAN+SOC single point with band energies, 3 runs (10 atoms, 36 k-points): from 13 s (bands at 37 k-points) to 85 s (bands at 95 k-points) on 16 vCPUs, summing to 2.0 min.", "r²SCAN+SOC single point with band energies (10 atoms, 36 k-points, bands at 168 k-points): 3.0 min on 16 vCPUs (Intel Xeon).", "BoltzTraP2, band interpolation and Boltzmann transport, 3 runs (10 atoms, 20 bands): from 15 s to 20 s (both of those: 347 irreducible k-points) on 4 vCPUs (AMD EPYC), summing to 52 s.", "BoltzTraP2, band interpolation and search for valleys (10 atoms, 20 bands, 185 irreducible k-points): 3 s on 4 vCPUs (Intel Xeon).", "Together these used 89 vCPU-minutes."]}}